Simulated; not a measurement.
{"formula": "Cs2Y2SeS3", "space_group": "P3m1", "property": "band gap", "method": {"name": "HSE06, without phonons or spin–orbit coupling, but for the values that name the coupling", "program": "dft", "known_error": "In our tests on 150 semiconductors to which it gave 1 to 4 eV, HSE06 missed the measured gap by 0.3 eV on average, and was up to about 1 eV too narrow in ionic ones."}, "notes": ["The change that spin–orbit coupling makes to the gap is from HSE06 made self-consistent with it.", "In our tests on 16 gaps under 4 eV, HSE06 with the coupling was 0.2 eV narrower than measured on average, and it can be 1 eV narrower in an ionic crystal."], "values": {"band_gap_eV": 2.74, "gap_type": "indirect", "valence_top_at": "Γ", "conduction_bottom_at": "M", "least_direct_gap_eV": 3.51, "least_direct_gap_at": "M", "band_gap_with_spin_orbit_eV": 2.62, "least_direct_gap_with_spin_orbit_eV": 3.46}, "structure": {"cell": {"a": 4.097, "c": 16.164}, "sites": [["Cs", "1a", 0, 0, 0], ["Cs", "1b", "1/3", "2/3", 0.4927], ["Y", "1c", "2/3", "1/3", 0.2462], ["Y", "1c", "2/3", "1/3", 0.7538], ["Se", "1a", 0, 0, 0.6541], ["S", "1a", 0, 0, 0.336], ["S", "1b", "1/3", "2/3", 0.156], ["S", "1b", "1/3", "2/3", 0.8432]], "relaxed_in": "r²SCAN+rVV10", "starting_structure": "a calculated one from the Open Quantum Materials Database"}, "ground_state": {"method": "r²SCAN+rVV10", "program": "dft", "energy_above_hull_meV_per_atom": 3, "band_gap_eV": 2.2, "magnetic_order": "none"}, "run_times": {"this_property": ["HSE06 single point (8 atoms, 72 k-points): 10 s on 16 vCPUs (AMD EPYC).", "r²SCAN+SOC single point with band energies (8 atoms, 36 k-points, with a search for the band edges over many further k-points): 14 s on 16 vCPUs (Intel Xeon).", "HSE06 single point with band energies (8 atoms, 36 k-points, bands at 2 k-points): 15 s on 16 vCPUs (AMD EPYC).", "HSE06+SOC single point (8 atoms, 36 k-points): 52 s on 16 vCPUs (AMD EPYC).", "r²SCAN single point, 2 runs (8 atoms): 16 s (72 k-points) and 23 s (225 k-points) on 4 vCPUs (Intel Xeon).", "r²SCAN single point with band energies, 2 runs (8 atoms, 72 k-points): 21 s (bands at 11 k-points) and 25 s (bands at 59 k-points) on 4 vCPUs (Intel Xeon).", "Together these used 30 vCPU-minutes."]}}